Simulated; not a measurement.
{"formula": "PbLaPaO2", "space_group": "I4mm", "property": "band gap", "method": {"name": "HSE06, without phonons or spin–orbit coupling", "program": "dft", "known_error": "In our tests HSE06 left no gap in two magnets that are measured to have one of about 1 eV or more."}, "notes": ["The calculation keeps the crystal's symmetry, so it could miss a gap that needs orbitals or charges to order, or atoms to pair.", "The remaining notes are on the crystal's structure and ground state.", "Few compounds of Pa have been made, so a missing competing phase is likelier than usual.", "A partly filled 5f shell has several states in r²SCAN, and a calculation can end in one that is up to 0.1 eV per atom above the lowest, with another gap and another ranking of the magnetic orders. In our tests, r²SCAN's volumes for metals with moments on uranium, plutonium or americium ran from 6% too small to 15% too large.", "The ground state's moments on protactinium are the spins alone, without the orbital moments that spin–orbit coupling brings. The real moments on protactinium, and their order, may be quite different, and in many such metals they vanish.", "DFT can miss strong correlation in the 5f bands of protactinium, so the real states at the Fermi level may be quite different.", "Without a U, r²SCAN can turn an insulating oxide or halide with moments into a metal.", "r²SCAN can give a metal moments that are too large, or that the real one lacks, and can choose the wrong order."], "caution": "Some of these results are doubtful; see the notes after them.", "values": {"band_gap_eV": 0.0, "sizes_of_the_largest_moments_within_atomic_spheres_μB": {"Pa": 0.74}}, "structure": {"cell": {"a": 3.961, "c": 13.572}, "sites": [["Pb", "2a", 0, 0, 0], ["La", "2a", 0, 0, 0.3434], ["Pa", "2a", 0, 0, 0.6542], ["O", "4b", 0, 0.5, 0.2349]], "relaxed_in": "r²SCAN", "starting_structure": "a guess, made by putting other elements into another crystal's structure, and relaxing or resizing it with learned potentials"}, "ground_state": {"method": "r²SCAN", "program": "dft", "energy_above_hull_meV_per_atom": 0, "band_gap_eV": 0.0, "band_gap_with_spin_orbit_eV": 0.0, "magnetic_order": "ferromagnetic"}, "notes_on_the_results": {"notes": ["Neither spin has a gap at the Fermi level in HSE06.", "HSE06's run for the gap ends with other moments than the ground state's: the net moment per formula unit goes from 0.91 to 1.28 μB.", "The remaining notes are on the crystal's structure and ground state.", "Spin–orbit coupling takes the ground state's largest spin moment from 0.64 to 0.43 μB."]}, "run_times": {"this_property": ["HSE06 single point with band energies, 2 runs (5 atoms, 147 k-points, bands at 9 k-points, spin-polarised): 5.8 to 18 min each on 16 vCPUs (AMD EPYC).", "PBEsol+U single point, 3 runs (5 atoms, 32 k-points, spin-polarised): 6 to 8 s each on 4 vCPUs (AMD EPYC), summing to 22 s.", "PBEsol+U search for the lowest filling of the orbitals (5 atoms, 32 k-points, spin-polarised, light settings): 36 s on 4 vCPUs (AMD EPYC).", "Together these used 6.3 vCPU-hours."]}}